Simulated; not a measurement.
{"material": "amorphous Si₀.₆Mg₀.₄O₁.₆ on GaN", "family": "amorphous insulators on GaN and silicon carbide", "design": {"channel": "GaN", "host": "Si", "guest": "Mg", "share": 0.4, "nitrogen": 0}, "what": "one cell of amorphous Si₀.₆Mg₀.₄O₁.₆", "formula": "Mg18O72Si27", "method": "Quenched from the melt with the learned potential PET-MAD, which also gave the vibrations, and relaxed with its cell in r²SCAN (our DFT code). The gap with vibrations is from one snapshot, so its difference from the gap at rest is noisy. A gap is at Γ. It passes over one filled level for every 20 anions, and up to as many empty ones that are spread over fewer than ten atoms. The optical permittivity is from r²SCAN in VASP.", "check_against_measurements": {"summary": "Barriers for holes were compared with 18 photoemission values from three groups, mostly of simple oxides on GaN. A change of insulator within one group's values was 0.63 eV off, against 1.03 eV for predicting no change, but among the metal oxides alone it was hardly better than predicting no change. Barriers for electrons failed the same check (1.6 eV off, no better than no change), and oxynitrides, the interface's own dipole and the other properties are unchecked.", "properties": {"barrier for holes": {"bar": "missed, with an error in a change of 0.63 eV, where 0.5 was allowed and predicting no change gives 1.03", "least_change_taken_as_resolved": "0.65 eV"}}, "failed": {"barrier for electrons": "an error in a change of 1.63 eV, against a bar of 0.50 and 1.60 for predicting no change"}}, "known_limit": "Against 12 measured cases on GaN and SiC, ten of this method's conduction edges were within about 0.8 eV, as often high as low. MgO's was about 3 eV too low, and that of an oxide of Al and Ti 1.5 eV too high. So a change in the barrier for electrons between insulators was no better than predicting none.", "caveats": ["By our own rule, a cell is partly crystallised if its cations' strongest Bragg peak is over half a perfect crystal's. Glassy ones have 0.15 to 0.4 of it, and some lie between.", "The hybrid's gaps of these glasses can miss those of real films by about 2 eV either way. Silica's is 9.9 eV against a measured 8.9 (Afanas'ev and Stesmans, 2000), and MgO's barriers on GaN are 2.3 eV for holes and 0.1 for electrons, against a measured 1.2 and 2.8 (Supardan and colleagues, 2019)."], "quench_ps": 14.1, "partly_crystallised": false, "density_g_cm3": 2.561, "optical_permittivity_zz": 2.374, "gap_ev": {"r2scan": 4.718, "hse06": 5.813, "dielectric_dependent_pbe0": 8.3, "dielectric_dependent_pbe0_with_vibrations": 7.826}, "cations": {"Mg": {"anions_around": 4.611, "median_bond_angstrom": 2.042}, "Si": {"anions_around": 4.0, "median_bond_angstrom": 1.629}}, "largest_force_left_ev_angstrom": 0.035, "structure_from_learned_potential": {"lattice_angstrom": [[11.561, 0.0, 0.0], [0.0, 11.561, 0.0], [0.0, 0.0, 11.561]], "sites_fractional": [["O", 0.4236, 0.246, 0.1073], ["O", 0.478, 0.1382, 0.5497], ["O", 0.8155, 0.9833, 0.084], ["O", 0.7675, 0.087, 0.8875], ["O", 0.9359, 0.2616, 0.599], ["O", 0.6146, 0.8465, 0.3977], ["O", 0.4945, 0.6988, 0.7057], ["Si", 0.9001, 0.2015, 0.7229], ["O", 0.3397, 0.6702, 0.8575], ["O", 0.0089, 0.1565, 0.0539], ["O", 0.6161, 0.3243, 0.5569], ["O", 0.0334, 0.6581, 0.9132], ["O", 0.4614, 0.2897, 0.7292], ["O", 0.2344, 0.1415, 0.9912], ["Si", 0.427, 0.7658, 0.5912], ["O", 0.4553, 0.9014, 0.5859], ["Si", 0.9088, 0.4127, 0.8666], ["Si", 0.2968, 0.2577, 0.0386], ["O", 0.7945, 0.114, 0.6708], ["Si", 0.9089, 0.3552, 0.4958], ["O", 0.25, 0.776, 0.0475], ["Si", 0.2791, 0.4152, 0.6039], ["Si", 0.1103, 0.9805, 0.5117], ["Mg", 0.3495, 0.0404, 0.6074], ["Si", 0.7091, 0.9294, 0.3406], ["O", 0.6517, 0.0036, 0.234], ["Mg", 0.866, 0.6556, 0.9685], ["O", 0.8565, 0.7687, 0.6347], ["O", 0.7628, 0.7124, 0.8386], ["Mg", 0.417, 0.5223, 0.4627], ["Mg", 0.044, 0.824, 0.945], ["Mg", 0.5765, 0.9923, 0.516], ["O", 0.094, 0.9805, 0.9604], ["O", 0.1776, 0.8538, 0.7965], ["Si", 0.7139, 0.0455, 0.7713], ["Si", 0.8267, 0.8137, 0.7592], ["Mg", 0.0325, 0.3162, 0.1045], ["O", 0.3552, 0.5224, 0.6619], ["O", 0.5544, 0.313, 0.9385], ["O", 0.5907, 0.6206, 0.2135], ["Si", 0.1215, 0.0776, 0.057], ["O", 0.5754, 0.0701, 0.7531], ["Mg", 0.1578, 0.3515, 0.8359], ["O", 0.3414, 0.0467, 0.7778], ["O", 0.8226, 0.1607, 0.2203], ["Mg", 0.1542, 0.0347, 0.785], ["O", 0.1736, 0.498, 0.2849], ["O", 0.8106, 0.4503, 0.5246], ["O", 0.2918, 0.7549, 0.6252], ["Si", 0.5847, 0.7005, 0.0964], ["Si", 0.3367, 0.7846, 0.1605], ["Mg", 0.8547, 0.1141, 0.4914], ["Mg", 0.5814, 0.6889, 0.3758], ["O", 0.8157, 0.4949, 0.9303], ["O", 0.4476, 0.688, 0.4792], ["O", 0.3263, 0.3272, 0.9144], ["O", 0.6555, 0.5143, 0.6795], ["Si", 0.6716, 0.4581, 0.5564], ["O", 0.9167, 0.3701, 0.2055], ["O", 0.3014, 0.5167, 0.0899], ["Mg", 0.9228, 0.0479, 0.9331], ["Si", 0.2967, 0.5374, 0.2242], ["O", 0.8462, 0.3053, 0.801], ["O", 0.9205, 0.881, 0.8381], ["O", 0.1844, 0.0431, 0.6127], ["O", 0.2121, 0.3057, 0.1365], ["Si", 0.7348, 0.0807, 0.1519], ["Mg", 0.321, 0.831, 0.8976], ["O", 0.0478, 0.6302, 0.4296], ["O", 0.688, 0.3453, 0.2572], ["O", 0.3186, 0.6757, 0.2509], ["O", 0.3198, 0.1284, 0.3118], ["O", 0.4679, 0.7788, 0.109], ["Si", 0.4545, 0.356, 0.8508], ["O", 0.0905, 0.6671, 0.6877], ["Mg", 0.9764, 0.7201, 0.5415], ["O", 0.0292, 0.4044, 0.4481], ["Si", 0.534, 0.203, 0.0237], ["O", 0.1967, 0.9592, 0.4022], ["O", 0.7112, 0.9041, 0.7474], ["Si", 0.2527, 0.0116, 0.284], ["O", 0.1539, 0.0325, 0.1842], ["O", 0.5997, 0.5198, 0.4453], ["O", 0.1821, 0.5156, 0.84], ["Si", 0.8187, 0.8492, 0.1361], ["O", 0.9215, 0.7808, 0.0738], ["Si", 0.4661, 0.0272, 0.835], ["O", 0.9682, 0.4925, 0.7616], ["O", 0.4748, 0.1003, 0.9539], ["Mg", 0.3319, 0.2849, 0.2678], ["O", 0.8513, 0.2666, 0.4026], ["Si", 0.0685, 0.5827, 0.7998], ["O", 0.65, 0.1662, 0.0828], ["O", 0.8183, 0.8612, 0.2785], ["O", 0.3296, 0.9049, 0.2307], ["O", 0.0919, 0.8477, 0.5722], ["O", 0.5895, 0.6493, 0.9663], ["O", 0.0035, 0.1342, 0.7865], ["Si", 0.1117, 0.513, 0.4117], ["Mg", 0.676, 0.5481, 0.8431], ["Si", 0.1672, 0.7864, 0.675], ["Mg", 0.234, 0.6096, 0.9753], ["O", 0.0198, 0.3699, 0.941], ["Mg", 0.6003, 0.7822, 0.8428], ["O", 0.3892, 0.3521, 0.5301], ["O", 0.728, 0.0208, 0.4452], ["Si", 0.4115, 0.5968, 0.7675], ["O", 0.2057, 0.3317, 0.679], ["O", 0.6991, 0.785, 0.0994], ["O", 0.9897, 0.0297, 0.4786], ["Si", 0.4925, 0.2694, 0.5914], ["Mg", 0.5838, 0.4637, 0.2749], ["O", 0.4801, 0.4933, 0.8382], ["O", 0.4769, 0.8924, 0.8701], ["Si", 0.8164, 0.2966, 0.2624], ["O", 0.397, 0.4559, 0.2953], ["O", 0.2284, 0.4912, 0.4959]]}, "structure_after_r2scan": {"lattice_angstrom": [[11.369, 0.042, -0.052], [0.042, 11.707, 0.07], [-0.052, 0.07, 11.437]], "sites_fractional": [["O", 0.4303, 0.2469, 0.11], ["O", 0.4761, 0.1411, 0.5494], ["O", 0.8229, 0.9823, 0.0885], ["O", 0.7682, 0.0858, 0.8891], ["O", 0.9384, 0.2643, 0.603], ["O", 0.6151, 0.8443, 0.3989], ["O", 0.495, 0.6991, 0.7058], ["Si", 0.8984, 0.2042, 0.7266], ["O", 0.338, 0.6694, 0.8564], ["O", 0.009, 0.1563, 0.0555], ["O", 0.6166, 0.3251, 0.5571], ["O", 0.0393, 0.6557, 0.9134], ["O", 0.459, 0.2924, 0.7281], ["O", 0.2379, 0.1428, 0.9971], ["Si", 0.426, 0.7673, 0.5897], ["O", 0.4525, 0.902, 0.5864], ["Si", 0.9074, 0.414, 0.8681], ["Si", 0.2998, 0.258, 0.0432], ["O", 0.7931, 0.1179, 0.6711], ["Si", 0.9087, 0.3564, 0.4983], ["O", 0.2404, 0.7745, 0.0467], ["Si", 0.2781, 0.418, 0.6006], ["Si", 0.1092, 0.9813, 0.51], ["Mg", 0.3471, 0.0424, 0.6088], ["Si", 0.7112, 0.9266, 0.3438], ["O", 0.6538, 0.0013, 0.2346], ["Mg", 0.8686, 0.6562, 0.9688], ["O", 0.8526, 0.7771, 0.6272], ["O", 0.7672, 0.714, 0.8345], ["Mg", 0.414, 0.5283, 0.4601], ["Mg", 0.0526, 0.8224, 0.9506], ["Mg", 0.5728, 0.9938, 0.5143], ["O", 0.0972, 0.9812, 0.9635], ["O", 0.1776, 0.8527, 0.7963], ["Si", 0.7134, 0.0467, 0.7714], ["Si", 0.8293, 0.817, 0.7558], ["Mg", 0.0332, 0.3136, 0.1068], ["O", 0.3588, 0.5226, 0.6572], ["O", 0.5591, 0.3096, 0.9363], ["O", 0.5947, 0.622, 0.2133], ["Si", 0.1238, 0.0781, 0.0601], ["O", 0.5726, 0.0713, 0.754], ["Mg", 0.1593, 0.3513, 0.8339], ["O", 0.3383, 0.0492, 0.7813], ["O", 0.8251, 0.1568, 0.231], ["Mg", 0.1522, 0.0326, 0.7878], ["O", 0.1666, 0.4986, 0.2792], ["O", 0.8111, 0.4524, 0.5267], ["O", 0.289, 0.7531, 0.6229], ["Si", 0.5853, 0.702, 0.0953], ["Si", 0.3313, 0.7797, 0.1599], ["Mg", 0.853, 0.1164, 0.4899], ["Mg", 0.5853, 0.688, 0.377], ["O", 0.8159, 0.4964, 0.9339], ["O", 0.4475, 0.6912, 0.4771], ["O", 0.3269, 0.3264, 0.9163], ["O", 0.6525, 0.5136, 0.6801], ["Si", 0.67, 0.4578, 0.5571], ["O", 0.9129, 0.366, 0.2049], ["O", 0.2981, 0.5147, 0.0844], ["Mg", 0.9254, 0.046, 0.935], ["Si", 0.2929, 0.5334, 0.22], ["O", 0.8435, 0.3074, 0.8038], ["O", 0.9262, 0.8799, 0.8362], ["O", 0.1791, 0.0422, 0.6153], ["O", 0.2152, 0.3039, 0.1432], ["Si", 0.7405, 0.0784, 0.1557], ["Mg", 0.3232, 0.8272, 0.8994], ["O", 0.0381, 0.6296, 0.4228], ["O", 0.681, 0.3402, 0.2554], ["O", 0.3152, 0.6696, 0.2486], ["O", 0.3329, 0.1199, 0.3097], ["O", 0.4624, 0.7738, 0.1031], ["Si", 0.4555, 0.3565, 0.851], ["O", 0.0848, 0.6704, 0.6848], ["Mg", 0.9731, 0.7244, 0.5341], ["O", 0.0285, 0.4049, 0.4464], ["Si", 0.5394, 0.2019, 0.0247], ["O", 0.205, 0.9595, 0.4073], ["O", 0.7118, 0.9075, 0.7475], ["Si", 0.2593, 0.0074, 0.2853], ["O", 0.1548, 0.0314, 0.189], ["O", 0.5985, 0.5199, 0.4439], ["O", 0.1838, 0.5137, 0.8309], ["Si", 0.8212, 0.848, 0.1384], ["O", 0.9238, 0.7786, 0.0756], ["Si", 0.4652, 0.0277, 0.8395], ["O", 0.9628, 0.4952, 0.7608], ["O", 0.4783, 0.0982, 0.9595], ["Mg", 0.3395, 0.2788, 0.2743], ["O", 0.8468, 0.2696, 0.4069], ["Si", 0.0669, 0.5825, 0.7957], ["O", 0.6594, 0.1658, 0.0823], ["O", 0.8218, 0.8576, 0.2825], ["O", 0.3293, 0.897, 0.232], ["O", 0.0884, 0.8498, 0.5692], ["O", 0.5939, 0.6513, 0.965], ["O", 0.0031, 0.1352, 0.7908], ["Si", 0.1065, 0.5148, 0.4071], ["Mg", 0.6765, 0.5513, 0.8423], ["Si", 0.1641, 0.7872, 0.6741], ["Mg", 0.2263, 0.6087, 0.9708], ["O", 0.0224, 0.3708, 0.9414], ["Mg", 0.602, 0.7844, 0.8409], ["O", 0.387, 0.3535, 0.5247], ["O", 0.7283, 0.0174, 0.4482], ["Si", 0.411, 0.5962, 0.7665], ["O", 0.2028, 0.3348, 0.6746], ["O", 0.6967, 0.791, 0.0998], ["O", 0.9893, 0.0322, 0.4682], ["Si", 0.4908, 0.271, 0.5899], ["Mg", 0.5821, 0.4647, 0.2722], ["O", 0.479, 0.4928, 0.841], ["O", 0.4778, 0.8935, 0.872], ["Si", 0.8126, 0.2935, 0.264], ["O", 0.3957, 0.4549, 0.2932], ["O", 0.2261, 0.4973, 0.4927]]}, "run_times": ["r²SCAN and HSE06 on the channel's crystal in our DFT code (4 atoms): 11 s on 16 vCPUs (Intel Xeon).", "melt, quench and vibrations of the glass with PET-MAD, 6 runs (117 atoms): 1,470 to 2,475 s each on 4 vCPUs (AMD EPYC, Intel Xeon).", "r²SCAN relaxation of the glass in our DFT code, 6 runs (117 atoms): 83 to 596 s each on 16 vCPUs (AMD EPYC, Intel Xeon).", "levels of the glass in our DFT code, once with HSE06 and twice with dielectric-dependent PBE0, 6 runs (117 atoms): 192 to 571 s each on 16 vCPUs (AMD EPYC, Intel Xeon).", "melt and quench of the insulator on the channel with PET-MAD, 10 runs (307 atoms): 1,361 to 2,527 s each on 16 vCPUs (AMD EPYC, Intel Xeon).", "r²SCAN relaxation of the stack in our DFT code, 10 runs (397 atoms): 345 to 885 s each on 16 vCPUs (AMD EPYC, Intel Xeon)."]}